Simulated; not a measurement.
{"formula": "Hf2CrNi9", "space_group": "P4/mmm", "property": "magnetic ground state among collinear orders", "method": {"name": "r²SCAN", "program": "dft", "known_error": "On metals of V to Ni other than oxides and halides in our tests, it told rightly whether a magnet has a net moment or is an antiferromagnet in 82 of 96, made strong magnets' net moments 14% too large on average, and gave moments to 13 of 22 that have no magnetic order. Its competing phases and elements may have used any of our builds. Put on one zero, their energies agreed within 0.13 meV per atom in nine of ten, but about one magnetic run in fifty ended in another state."}, "notes": ["The moments are spins alone, and a site's is that within a sphere whose radius is about 0.4 of its atom's shortest bond.", "A label such as Ni1 counts that element's sites, in the structure's order.", "The values with spin–orbit coupling rest on a further run, with no atom moved and the spins started along c. All the others leave it out.", "The polarisation is averaged over about 0.1 eV.", "Moments that are too large can reverse the polarisation's sign, as they do in iron.", "r²SCAN puts the magnetic metals Cr, Fe and Co too low in energy beside many of their compounds, so one that has been made can seem unstable, most of all where that element is among its competing phases.", "In our tests r²SCAN made most magnetic metals' net moments too large, a few by over half. A weak moment can be several times too large, and even a large one may not be real."], "caution": "Some of these results are doubtful; see the notes after them.", "structure": {"cell": {"a": 3.652, "c": 10.87}, "sites": [["Hf", "2g", 0, 0, 0.3274], ["Cr", "1a", 0, 0, 0], ["Ni", "1c", 0.5, 0.5, 0], ["Ni", "2e", 0, 0.5, 0.5], ["Ni", "2h", 0.5, 0.5, 0.3294], ["Ni", "4i", 0, 0.5, 0.1568]], "relaxed_in": "r²SCAN", "starting_structure": "a calculated one from the Alexandria database"}, "values": {"magnetic_order": "ferromagnetic", "kind_of_order_is_decided_in_this_method": true, "net_moment_μB_per_formula_unit": 2.48, "magnetisation_T": 0.2, "site_moments_μB": {"Cr": 2.63, "Ni1": -0.16}, "spin_polarisation_at_fermi_level_percent": 91, "with_spin_orbit": {"sizes_of_spin_moments_μB": {"Cr": 2.61, "Ni": {"from": 0.02, "to": 0.18}}, "net_spin_moment_μB_per_formula_unit": 2.37}, "without_it_on_the_same_k_points": {"sizes_of_spin_moments_μB": {"Cr": 2.61, "Ni": {"from": 0.02, "to": 0.18}}, "net_spin_moment_μB_per_formula_unit": 2.38}, "list_of_orders": [{"order": "parallel spins", "energy_meV_per_magnetic_atom": 0}, {"order": "spins opposed in none of the Cr–Cr pairs at 3.65 Å and all at 10.87 Å", "energy_meV_per_magnetic_atom": 6.6}, {"order": "spins opposed in 1/4 of the Cr–Cr pairs at 3.65 Å and none at 10.87 Å", "energy_meV_per_magnetic_atom": 17.7}, {"order": "spins opposed in all of the Cr–Cr pairs at 3.65 Å and none at 10.87 Å", "energy_meV_per_magnetic_atom": 42}]}, "ground_state": {"method": "r²SCAN", "program": "dft", "energy_above_hull_meV_per_atom": 47}, "notes_on_the_results": {"notes": ["By their coarse meshes of k-points, the list's energies can be several meV off.", "This is the lowest state found from eight collinear starts. The list's distances and energies, per Cr, are from rougher runs with fewer k-points, on the structure relaxed from parallel spins. With the full k-points, and relaxed only where that promised a gain, the best other state lies 5.4 meV per Cr higher. The list leaves out further states, from +54 up."]}}